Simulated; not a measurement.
{"material": "amorphous Al₀.₈Sc₀.₂O₁.₅ on monolayer WSe₂", "family": "amorphous insulators on monolayer channels", "design": {"channel": "WSe2", "host": "Al", "guest": "Sc", "share": 0.2, "nitrogen": 0}, "what": "one periodic stack of amorphous Al₀.₈Sc₀.₂O₁.₅ and monolayer WSe₂, with two interfaces", "formula": "Al45Sc11W12H8O88Se24", "method": "A stack is periodic, with one perfect trigonal prismatic sheet of 12 formula units between the two faces of a film of the insulator. The film was melted and quenched alone by the learned potential PET-MAD, with every mass set to 25 u, and four hydrogens on each face, which extra anions balance (two H₂O in an oxide). Restraints kept it within 21 Å, the anions apart, and each hydrogen on an anion near its face. That potential, with D3's dispersion, laid the sheet on the film and set the stack's height. Then r²SCAN+rVV10 relaxed its atoms for up to about eight steps at Γ, and r²SCAN at one other k-point lined up the sheet and the film's middle by the potentials at their atoms. The insulator's edges are medians over 6 cells of the glass alone, which PET-MAD quenched and r²SCAN relaxed. They are from PBE0 with 1/ε∞ of exact exchange, in one snapshot of PET-MAD's zero-point and 300 K vibrations. The sheet is cut from the 2H crystal, as r²SCAN+rVV10 relaxes that. Its edges are the free sheet's in HSE06, each moved as spin–orbit coupling moves r²SCAN's. The code is our DFT code, but for the crystal, the spin–orbit shifts and the glass's ε∞, which are VASP's.", "check_against_measurements": {"summary": "This method failed its check, against 20 barriers for holes by photoemission on MoS₂ and WS₂ of one or more layers. A change of insulator was 1.31 eV off (root mean square), where 0.5 was allowed and predicting no change gives 1.28. The values were 1.0 eV off, and the worst, one each of TiO₂ and ZnO, 2.5 eV. Three changes of channel on silica were 0.95 eV off, against 0.57. Six conduction edges by internal photoemission were from 0.4 eV too low to 1.4 eV too high. These figures are from before hydrogen was tethered to the anions in the melt. The channel's gap, which the barrier for electrons subtracts, is unchecked, as are the density, the permittivity and the bonds.", "properties": {}}, "caveats": ["The barriers rest on the dipoles of the film's faces, which the potential and the assumed amount of hydrogen set, and the standard errors leave that out. The potential feels no long-range field, and nothing keeps a film unpolarised. So a stack's barriers are for the film's middle, between faces whose own can differ by 2 eV. An insulator that is grown on a sheet may meet it quite differently, and its screening of the sheet's gap isn't included.", "A stack has a gap if r²SCAN gives it over 0.3 eV at its one k-point. The others are averaged in, and the mean is unsound if they are the majority.", "By our own rule, a cell is partly crystallised if its cations' strongest Bragg peak is over half a perfect crystal's. Glassy ones have 0.15 to 0.4 of it, and some lie between.", "The hybrid's gaps of these glasses can miss those of real films by about 2 eV either way. Silica's is 9.9 eV against a measured 8.9 (Afanas'ev and Stesmans, 2000).", "The quick quench leaves defects in some films, such as molecules of water, or silicon with under four anions."], "this_stack": {"electron_barrier_ev": 1.206, "hole_barrier_ev": 4.014, "r2scan_gap_at_one_k_point_ev": 2.267}, "mean_of_all_stacks": {"electron_barrier_ev": 1.637, "hole_barrier_ev": 3.582, "percent_with_a_gap": 100.0}, "partly_crystallised": false, "strongest_bragg_peak_of_the_cations": 0.205, "closest_pair_across_without_hydrogen": {"atoms": "Se–O", "angstrom": 2.94}, "hydrogens_on_no_anion": 0, "oxygens_with_two_or_more_hydrogens": 1, "quench_ps": 14.1, "structure_from_learned_potential": {"lattice_angstrom": [[11.424, 0.0, 0.0], [-5.712, 9.894, 0.0], [0.0, 0.0, 26.758]], "sites_fractional": [["W", 0.1544, 0.6955, 0.0498], ["Se", 0.8213, 0.3618, 0.9882], ["Se", 0.8199, 0.3627, 0.1128], ["W", 0.3215, 0.0292, 0.0502], ["Se", 0.9871, 0.6955, 0.9878], ["Se", 0.9875, 0.695, 0.112], ["W", 0.1548, 0.1956, 0.0507], ["Se", 0.8212, 0.8647, 0.9893], ["Se", 0.8196, 0.8609, 0.1121], ["W", 0.3203, 0.5284, 0.0499], ["Se", 0.9861, 0.1961, 0.9902], ["Se", 0.9887, 0.1969, 0.1129], ["W", 0.4874, 0.8627, 0.0501], ["Se", 0.1533, 0.528, 0.9881], ["Se", 0.1553, 0.5304, 0.1125], ["W", 0.4872, 0.3611, 0.0501], ["Se", 0.1538, 0.0286, 0.9883], ["Se", 0.1542, 0.0283, 0.1124], ["W", 0.6536, 0.6949, 0.0499], ["Se", 0.3202, 0.3613, 0.988], ["Se", 0.3213, 0.3624, 0.1124], ["W", 0.8202, 0.0298, 0.0516], ["Se", 0.4874, 0.6957, 0.9877], ["Se", 0.4872, 0.6952, 0.1119], ["W", 0.654, 0.1955, 0.0505], ["Se", 0.321, 0.8625, 0.988], ["Se", 0.3205, 0.862, 0.1122], ["W", 0.8202, 0.5282, 0.05], ["Se", 0.4882, 0.1952, 0.9877], ["Se", 0.4872, 0.1953, 0.1127], ["W", 0.9876, 0.8623, 0.0503], ["Se", 0.6536, 0.5283, 0.9881], ["Se", 0.6537, 0.5284, 0.1121], ["W", 0.9873, 0.3634, 0.0512], ["Se", 0.6553, 0.0294, 0.9885], ["Se", 0.6525, 0.0286, 0.1131], ["O", 0.4338, 0.1869, 0.4115], ["O", 0.9906, 0.571, 0.6629], ["O", 0.6989, 0.0917, 0.3025], ["Al", 0.3937, 0.7438, 0.8485], ["Al", 0.0159, 0.876, 0.3436], ["O", 0.1532, 0.8221, 0.8276], ["Al", 0.0424, 0.8648, 0.7886], ["O", 0.4157, 0.1061, 0.6902], ["O", 0.2163, 0.0319, 0.5604], ["O", 0.4445, 0.6981, 0.693], ["Al", 0.8859, 0.755, 0.4529], ["O", 0.3507, 0.272, 0.7397], ["O", 0.0096, 0.5068, 0.5544], ["Al", 0.5738, 0.163, 0.4149], ["O", 0.655, 0.7097, 0.7564], ["Al", 0.3929, 0.1667, 0.5593], ["O", 0.0078, 0.3453, 0.4143], ["Al", 0.8786, 0.3909, 0.4152], ["O", 0.2694, 0.7027, 0.8924], ["O", 0.6809, 0.9608, 0.3863], ["O", 0.3581, 0.4023, 0.6634], ["Al", 0.3043, 0.989, 0.3968], ["Al", 0.1267, 0.1467, 0.3795], ["Sc", 0.9567, 0.5483, 0.3002], ["Al", 0.2493, 0.9662, 0.7084], ["O", 0.1999, 0.2529, 0.4329], ["Sc", 0.6042, 0.6795, 0.4635], ["O", 0.9945, 0.5198, 0.8618], ["Al", 0.5657, 0.9561, 0.3374], ["O", 0.4667, 0.9204, 0.8352], ["Al", 0.7218, 0.6028, 0.772], ["Al", 0.3367, 0.59, 0.4371], ["O", 0.9896, 0.211, 0.511], ["Al", 0.0505, 0.7473, 0.6661], ["O", 0.7311, 0.4682, 0.7457], ["Al", 0.1635, 0.8902, 0.5145], ["O", 0.0335, 0.025, 0.8055], ["O", 0.1749, 0.0238, 0.3622], ["Al", 0.0754, 0.6927, 0.4045], ["Al", 0.282, 0.6944, 0.338], ["O", 0.1418, 0.5607, 0.3044], ["O", 0.4681, 0.0618, 0.5583], ["O", 0.4876, 0.6572, 0.8471], ["O", 0.2238, 0.8536, 0.6519], ["Al", 0.4337, 0.4925, 0.8191], ["O", 0.4431, 0.8007, 0.3173], ["O", 0.9736, 0.4267, 0.7674], ["O", 0.991, 0.754, 0.2974], ["O", 0.7779, 0.4052, 0.2857], ["O", 0.9467, 0.2723, 0.6102], ["O", 0.438, 0.5123, 0.4392], ["O", 0.0546, 0.1727, 0.8874], ["Al", 0.1426, 0.6654, 0.8482], ["Sc", 0.9239, 0.135, 0.2984], ["O", 0.2643, 0.6677, 0.7983], ["Al", 0.9388, 0.083, 0.8398], ["O", 0.8667, 0.2343, 0.7047], ["O", 0.6111, 0.1629, 0.7567], ["O", 0.7712, 0.5202, 0.5722], ["Sc", 0.7041, 0.7678, 0.8381], ["O", 0.9363, 0.3152, 0.316], ["O", 0.9578, 0.5364, 0.3755], ["O", 0.2442, 0.5542, 0.3823], ["Al", 0.35, 0.5505, 0.6545], ["O", 0.2744, 0.5593, 0.5991], ["O", 0.5847, 0.488, 0.8141], ["O", 0.6811, 0.8887, 0.4892], ["O", 0.8106, 0.3983, 0.4705], ["O", 0.9087, 0.2115, 0.8136], ["O", 0.4225, 0.1266, 0.8344], ["Al", 0.1382, 0.6315, 0.5161], ["O", 0.358, 0.5092, 0.7648], ["O", 0.9792, 0.8298, 0.6279], ["O", 0.744, 0.882, 0.6695], ["O", 0.0601, 0.6483, 0.4653], ["O", 0.9139, 0.9539, 0.3327], ["Al", 0.9813, 0.2779, 0.7532], ["O", 0.9857, 0.7813, 0.3998], ["O", 0.3511, 0.9055, 0.744], ["O", 0.2235, 0.7977, 0.3707], ["O", 0.7241, 0.3196, 0.6537], ["O", 0.4333, 0.2828, 0.5136], ["Al", 0.6312, 0.1098, 0.5344], ["O", 0.7451, 0.628, 0.4862], ["Al", 0.3747, 0.2326, 0.6734], ["O", 0.2947, 0.3122, 0.8325], ["O", 0.1193, 0.2515, 0.7488], ["Sc", 0.3873, 0.9058, 0.6072], ["O", 0.0624, 0.8238, 0.724], ["O", 0.6103, 0.9416, 0.7466], ["Al", 0.64, 0.8413, 0.5518], ["Al", 0.9002, 0.3751, 0.8288], ["Al", 0.8513, 0.8792, 0.6273], ["O", 0.5564, 0.004, 0.6538], ["Al", 0.3084, 0.6247, 0.7423], ["Al", 0.9232, 0.1459, 0.5671], ["O", 0.758, 0.7886, 0.575], ["O", 0.9631, 0.8679, 0.2191], ["O", 0.2272, 0.0229, 0.7716], ["Al", 0.098, 0.4079, 0.3499], ["Al", 0.0362, 0.2312, 0.4509], ["Sc", 0.7513, 0.1566, 0.646], ["O", 0.217, 0.7882, 0.5475], ["Al", 0.6209, 0.8111, 0.7157], ["O", 0.9553, 0.0977, 0.2319], ["O", 0.6062, 0.0813, 0.4684], ["O", 0.2613, 0.5858, 0.4977], ["O", 0.2377, 0.9471, 0.4571], ["O", 0.7607, 0.7154, 0.8974], ["O", 0.7749, 0.7917, 0.419], ["O", 0.4778, 0.01, 0.3799], ["Al", 0.5908, 0.9247, 0.4446], ["O", 0.7111, 0.2764, 0.558], ["Sc", 0.6584, 0.0563, 0.8084], ["Al", 0.2763, 0.3729, 0.7231], ["O", 0.7246, 0.2846, 0.8381], ["O", 0.7328, 0.046, 0.5678], ["Al", 0.3801, 0.646, 0.5478], ["O", 0.1135, 0.2545, 0.3356], ["Al", 0.51, 0.0253, 0.716], ["O", 0.4757, 0.2773, 0.6129], ["Al", 0.8134, 0.6835, 0.5463], ["Al", 0.7615, 0.265, 0.3166], ["O", 0.7642, 0.963, 0.8434], ["Al", 0.2045, 0.1652, 0.7824], ["O", 0.9759, 0.8084, 0.5131], ["O", 0.2024, 0.4972, 0.6948], ["Al", 0.8404, 0.4332, 0.532], ["Al", 0.3276, 0.9513, 0.8067], ["O", 0.8661, 0.737, 0.8016], ["O", 0.5295, 0.6505, 0.5337], ["O", 0.7253, 0.2695, 0.3824], ["O", 0.4648, 0.7579, 0.4374], ["Sc", 0.5917, 0.3006, 0.7965], ["Sc", 0.3937, 0.3172, 0.4494], ["Sc", 0.8511, 0.4199, 0.7104], ["Sc", 0.0663, 0.467, 0.6222], ["Al", 0.6537, 0.3568, 0.6031], ["O", 0.9667, 0.0787, 0.4152], ["Al", 0.1094, 0.0081, 0.6118], ["O", 0.4768, 0.8154, 0.571], ["O", 0.9721, 0.0394, 0.5997], ["O", 0.2036, 0.0935, 0.6632], ["Al", 0.8234, 0.9416, 0.3895], ["H", 0.962, 0.9534, 0.2241], ["H", 0.9697, 0.1441, 0.2004], ["H", 0.9739, 0.7876, 0.2649], ["H", 0.8953, 0.8202, 0.1939], ["H", 0.8183, 0.6776, 0.8918], ["H", 0.0826, 0.1215, 0.9076], ["H", 0.4509, 0.1253, 0.8683], ["H", 0.2286, 0.2907, 0.8594]]}, "structure_after_r2scan": {"lattice_angstrom": [[11.424, 0.0, 0.0], [-5.712, 9.894, 0.0], [0.0, 0.0, 26.758]], "sites_fractional": [["W", 0.1324, 0.7254, 0.0491], ["Se", 0.7981, 0.3917, 0.9866], ["Se", 0.7966, 0.3924, 0.1121], ["W", 0.2986, 0.058, 0.0496], ["Se", 0.9648, 0.7253, 0.9872], ["Se", 0.9634, 0.7233, 0.1108], ["W", 0.1311, 0.226, 0.0494], ["Se", 0.7978, 0.8947, 0.9875], ["Se", 0.7966, 0.8912, 0.1124], ["W", 0.2974, 0.5587, 0.0488], ["Se", 0.9627, 0.2264, 0.9881], ["Se", 0.9651, 0.2266, 0.1121], ["W", 0.464, 0.892, 0.0492], ["Se", 0.1299, 0.5577, 0.9867], ["Se", 0.1325, 0.5598, 0.112], ["W", 0.4641, 0.3921, 0.0491], ["Se", 0.1314, 0.0575, 0.9881], ["Se", 0.1315, 0.0592, 0.1117], ["W", 0.6314, 0.7256, 0.0492], ["Se", 0.2971, 0.3916, 0.9864], ["Se", 0.2979, 0.3927, 0.1115], ["W", 0.7971, 0.059, 0.0504], ["Se", 0.465, 0.7258, 0.9866], ["Se", 0.4641, 0.725, 0.1114], ["W", 0.6314, 0.2256, 0.0494], ["Se", 0.2981, 0.892, 0.9865], ["Se", 0.298, 0.8915, 0.112], ["W", 0.796, 0.5573, 0.0488], ["Se", 0.4646, 0.225, 0.9868], ["Se", 0.4647, 0.2258, 0.1117], ["W", 0.9631, 0.8917, 0.0496], ["Se", 0.6299, 0.5585, 0.9864], ["Se", 0.6307, 0.5586, 0.1116], ["W", 0.9641, 0.3936, 0.0501], ["Se", 0.6319, 0.0589, 0.987], ["Se", 0.6295, 0.0586, 0.1122], ["O", 0.4369, 0.1748, 0.4134], ["O", 0.9906, 0.5579, 0.6638], ["O", 0.7007, 0.0789, 0.3031], ["Al", 0.4044, 0.7444, 0.849], ["Al", 0.0204, 0.8644, 0.3443], ["O", 0.1609, 0.8198, 0.8277], ["Al", 0.0492, 0.8621, 0.7893], ["O", 0.4165, 0.0949, 0.6883], ["O", 0.2203, 0.0184, 0.562], ["O", 0.4508, 0.695, 0.6921], ["Al", 0.8896, 0.7445, 0.4546], ["O", 0.3622, 0.2675, 0.74], ["O", 0.0101, 0.492, 0.5543], ["Al", 0.5774, 0.1513, 0.4158], ["O", 0.6688, 0.7131, 0.7509], ["Al", 0.3961, 0.1561, 0.5606], ["O", 0.0092, 0.3354, 0.4133], ["Al", 0.8805, 0.3812, 0.4144], ["O", 0.2801, 0.7059, 0.8925], ["O", 0.6824, 0.9467, 0.387], ["O", 0.3666, 0.3978, 0.6636], ["Al", 0.3073, 0.9777, 0.3983], ["Al", 0.1265, 0.1343, 0.3791], ["Sc", 0.9584, 0.5346, 0.2991], ["Al", 0.252, 0.9572, 0.7087], ["O", 0.2006, 0.242, 0.4322], ["Sc", 0.6067, 0.6671, 0.4644], ["O", 0.004, 0.5182, 0.8615], ["Al", 0.5678, 0.9439, 0.3382], ["O", 0.4762, 0.9206, 0.8344], ["Al", 0.7298, 0.6025, 0.7689], ["Al", 0.3392, 0.5786, 0.4375], ["O", 0.9916, 0.2047, 0.5104], ["Al", 0.0512, 0.7352, 0.6678], ["O", 0.7333, 0.4637, 0.7427], ["Al", 0.1672, 0.8783, 0.5158], ["O", 0.0424, 0.0231, 0.8068], ["O", 0.178, 0.0127, 0.3634], ["Al", 0.0769, 0.6807, 0.4047], ["Al", 0.2837, 0.6823, 0.3384], ["O", 0.1442, 0.5483, 0.3047], ["O", 0.4711, 0.0512, 0.5587], ["O", 0.4992, 0.6583, 0.8468], ["O", 0.2239, 0.8428, 0.6523], ["Al", 0.4434, 0.4924, 0.8201], ["O", 0.4446, 0.7892, 0.3175], ["O", 0.9788, 0.4223, 0.7667], ["O", 0.9981, 0.7436, 0.298], ["O", 0.779, 0.3926, 0.286], ["O", 0.9496, 0.2568, 0.6119], ["O", 0.4401, 0.5005, 0.4399], ["O", 0.0608, 0.1715, 0.8891], ["Al", 0.152, 0.6641, 0.8488], ["Sc", 0.9257, 0.1242, 0.2979], ["O", 0.2739, 0.6644, 0.7988], ["Al", 0.9477, 0.0817, 0.8414], ["O", 0.8748, 0.2201, 0.7082], ["O", 0.6165, 0.1645, 0.7545], ["O", 0.7766, 0.5093, 0.574], ["Sc", 0.7171, 0.7695, 0.8362], ["O", 0.9377, 0.304, 0.3158], ["O", 0.9592, 0.5261, 0.3748], ["O", 0.247, 0.5424, 0.3826], ["Al", 0.3544, 0.5443, 0.6546], ["O", 0.2748, 0.5494, 0.5995], ["O", 0.5962, 0.4923, 0.813], ["O", 0.6838, 0.8753, 0.4902], ["O", 0.8117, 0.3898, 0.4694], ["O", 0.9247, 0.2154, 0.8157], ["O", 0.4302, 0.1253, 0.8333], ["Al", 0.139, 0.6173, 0.5163], ["O", 0.3702, 0.5073, 0.7649], ["O", 0.9797, 0.8221, 0.6306], ["O", 0.7523, 0.9039, 0.6665], ["O", 0.0617, 0.6346, 0.4653], ["O", 0.9196, 0.944, 0.3335], ["Al", 0.9946, 0.2768, 0.7549], ["O", 0.9883, 0.7707, 0.4008], ["O", 0.3568, 0.9012, 0.7443], ["O", 0.2256, 0.7858, 0.3714], ["O", 0.7312, 0.2947, 0.6526], ["O", 0.4254, 0.2698, 0.515], ["Al", 0.6345, 0.0987, 0.5356], ["O", 0.749, 0.6191, 0.4885], ["Al", 0.3794, 0.2248, 0.6734], ["O", 0.3059, 0.3113, 0.8333], ["O", 0.1317, 0.2489, 0.75], ["Sc", 0.3893, 0.8956, 0.6082], ["O", 0.0683, 0.8171, 0.7249], ["O", 0.6174, 0.9442, 0.7451], ["Al", 0.6416, 0.8289, 0.5529], ["Al", 0.9099, 0.3729, 0.8291], ["Al", 0.8553, 0.8761, 0.6278], ["O", 0.5562, 0.9912, 0.6539], ["Al", 0.3165, 0.6198, 0.7428], ["Al", 0.9261, 0.1363, 0.5663], ["O", 0.7571, 0.7747, 0.5781], ["O", 0.9828, 0.8729, 0.2214], ["O", 0.2331, 0.0187, 0.7711], ["Al", 0.1005, 0.397, 0.3493], ["Al", 0.0379, 0.2222, 0.4502], ["Sc", 0.7593, 0.1225, 0.6516], ["O", 0.2179, 0.7735, 0.548], ["Al", 0.6274, 0.8149, 0.7134], ["O", 0.9616, 0.1002, 0.2308], ["O", 0.61, 0.069, 0.4691], ["O", 0.2637, 0.5739, 0.498], ["O", 0.2404, 0.9348, 0.4583], ["O", 0.7913, 0.7459, 0.8969], ["O", 0.7783, 0.7803, 0.4201], ["O", 0.48, 0.9988, 0.3805], ["Al", 0.5945, 0.9124, 0.4456], ["O", 0.7123, 0.2673, 0.5555], ["Sc", 0.6671, 0.059, 0.8084], ["Al", 0.2882, 0.3694, 0.7239], ["O", 0.7327, 0.281, 0.8356], ["O", 0.7359, 0.0342, 0.5679], ["Al", 0.3814, 0.6351, 0.5484], ["O", 0.1148, 0.2435, 0.3354], ["Al", 0.5137, 0.0217, 0.7156], ["O", 0.4832, 0.2686, 0.6135], ["Al", 0.8167, 0.6727, 0.5488], ["Al", 0.7622, 0.2519, 0.3163], ["O", 0.7715, 0.964, 0.8395], ["Al", 0.2141, 0.162, 0.7836], ["O", 0.9794, 0.7972, 0.515], ["O", 0.2099, 0.4907, 0.696], ["Al", 0.8419, 0.4235, 0.5311], ["Al", 0.3347, 0.9485, 0.8068], ["O", 0.8725, 0.7342, 0.8001], ["O", 0.5308, 0.6396, 0.5343], ["O", 0.7276, 0.2571, 0.3823], ["O", 0.468, 0.7462, 0.4379], ["Sc", 0.5975, 0.3001, 0.7956], ["Sc", 0.3933, 0.3044, 0.45], ["Sc", 0.8467, 0.3993, 0.711], ["Sc", 0.0644, 0.4531, 0.623], ["Al", 0.6612, 0.341, 0.6045], ["O", 0.9671, 0.0688, 0.4152], ["Al", 0.1128, 0.9981, 0.6127], ["O", 0.4792, 0.8047, 0.5717], ["O", 0.9773, 0.0296, 0.5974], ["O", 0.2065, 0.0885, 0.6633], ["Al", 0.826, 0.9291, 0.3898], ["H", 0.9715, 0.9529, 0.2223], ["H", 0.9846, 0.1514, 0.2001], ["H", 0.9862, 0.7812, 0.2656], ["H", 0.9567, 0.8342, 0.1883], ["H", 0.8415, 0.6988, 0.8954], ["H", 0.0865, 0.1219, 0.9114], ["H", 0.4575, 0.1251, 0.8674], ["H", 0.2409, 0.2893, 0.8607]]}, "definitions": "The barrier for holes is the channel's valence edge less the insulator's, and that for electrons is the insulator's conduction edge less the channel's. By our own rule, the glass's valence edge passes over one filled level for every 20 anions, which in oxides usually puts it 0.2 to 0.7 eV under the highest, and with nitrogen can put it further. Its conduction edge passes over up to as many empty levels that are spread over fewer than ten atoms.", "run_times": ["r²SCAN and HSE06 on the channel in our DFT code, 2 runs (3 to 12 atoms): 24 to 45 s each on 16 vCPUs (AMD EPYC, Intel Xeon).", "melt, quench and vibrations of the glass with PET-MAD, 6 runs (125 atoms): 2,991 to 3,122 s each on 4 vCPUs (AMD EPYC).", "r²SCAN relaxation of the glass in our DFT code, 6 runs (125 atoms): 108 to 453 s each on 16 vCPUs (AMD EPYC, Intel Xeon).", "levels of the glass in our DFT code, once with HSE06 and twice with dielectric-dependent PBE0, 6 runs (125 atoms): 178 to 411 s each on 16 vCPUs (AMD EPYC, Intel Xeon).", "melt and quench of the film with PET-MAD, 16 runs (152 atoms): 2,308 to 3,425 s each on 4 vCPUs (AMD EPYC).", "relaxation of the sheet on the film with PET-MAD and D3, 16 runs (188 atoms): 581 to 938 s each on 4 vCPUs (AMD EPYC).", "r²SCAN+rVV10 relaxation of the stack in our DFT code, 16 runs (188 atoms): 78 to 265 s each on 16 vCPUs (AMD EPYC, Intel Xeon)."]}